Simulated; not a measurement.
{"formula": "CsHoCdTe3", "space_group": "Cmcm", "property": "effective masses", "method": {"name": "r²SCAN+rVV10 without spin–orbit coupling or phonons, as the bare bands' conductivity masses, averaged over each edge's carriers at 300 K", "program": "Our DFT code and BoltzTraP2 26.3.1", "known_error": "We have no test with 4f electrons in the core, and in our tests against HSE06 with spin–orbit coupling, r²SCAN's mean masses were 8% off for the electrons of 12 semiconductors and 13% off for the holes of nine, which were mostly too light."}, "notes": ["A carrier's mass is the harmonic mean over directions.", "The distance to the next band is the least at one k-point, among the states within 0.1 eV of the edge.", "Spin–orbit coupling on its heavy atoms can change the masses markedly.", "Real 4f levels, which are left out, can lie within the gap, and then take the place of a band edge.", "Coordinates of k are in the reciprocal axes of the conventional cell.", "The remaining notes are on the crystal's structure and ground state.", "Ho is calculated as trivalent, with its 4f electrons held in the core, so their moment and levels are left out. Its PAW file is pslibrary's, regenerated with an added f projector that was set by agreement with VASP.", "The gap in r²SCAN+rVV10 is typically 20 to 30% too narrow, by our tests.", "With spin–orbit coupling a gap in r²SCAN+rVV10 is usually too narrow, so it needn't be nearer the real one than the gap without.", "The ground state's values with spin–orbit coupling are our DFT code's without it, plus the changes that VASP finds in r²SCAN, since our DFT code can't add it with our PAW files that hold 4f electrons in the core."], "caution": "The crystal's structure or ground state is in some doubt; see the notes after the results.", "values": {"electron_mass_mₑ": 0.53, "electron_masses_by_direction_mₑ": {"along a": 0.22, "along c": 1.2, "along b": 3.0}, "electron_density_of_states_mass_mₑ": 0.83, "effective_density_of_conduction_states_at_300_K_per_cm3": 1.9e+19, "conduction_bottom_at": "zone-boundary point k = (0, 1, 0)", "distance_to_the_next_conduction_band_eV": 0.18, "hole_mass_mₑ": 0.49, "hole_masses_by_direction_mₑ": {"along a": 0.21, "along c": 1.0, "along b": 2.3}, "hole_density_of_states_mass_mₑ": 0.73, "effective_density_of_valence_states_at_300_K_per_cm3": 1.6e+19, "valence_top_at": "Γ", "distance_to_the_next_valence_band_eV": 0.05}, "structure": {"cell": {"a": 4.476, "b": 16.729, "c": 11.731}, "sites": [["Cs", "4c", 0, 0.2512, 0.25], ["Ho", "4a", 0, 0, 0], ["Cd", "4c", 0, 0.5414, 0.25], ["Te", "4c", 0, 0.936, 0.25], ["Te", "8f", 0, 0.3758, 0.5442]], "relaxed_in": "r²SCAN+rVV10", "starting_structure": "a measured one from the Crystallography Open Database"}, "ground_state": {"method": "r²SCAN+rVV10", "program": "our DFT code", "energy_above_hull_meV_per_atom": 0, "magnetic_order_without_4f_moments": "none"}, "notes_on_the_results": {"notes": ["The remaining notes are on the crystal's structure and ground state.", "The ground state's band edges weren't searched for again with spin–orbit coupling, so its gap with that may be too wide."]}, "run_times": {"this_property": ["Our DFT code, r²SCAN+rVV10 single point with band energies, 6 runs (12 atoms, 24 k-points): from 8 s (bands at 28 k-points) to 30 s (bands at 249 k-points) on 16 vCPUs (AMD EPYC), summing to 2.1 min.", "BoltzTraP2, band interpolation and Boltzmann transport (12 atoms, 6 bands, 582 irreducible k-points): 11 s on 4 vCPUs (AMD EPYC).", "Together these used 35 vCPU-minutes."]}}